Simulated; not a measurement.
{"film": "NiSi", "face": "NiSi(111)", "precursor": "NiCp(NO)", "co_reactants": ["SiH3Cl"], "abbreviations": {"CpH": "cyclopentadiene, C5H6", "Cp": "cyclopentadienyl, C5H5"}, "about": "A calculated cycle of thermal atomic layer deposition (ALD), in growth on one face of the film itself, so it says nothing of nucleation on another material. Its values are calculated, and use a measurement only where they say so. The precursor and the process may never have been tried, and volatility wasn't calculated. * marks an adsorbed species, (g) a gas and (s) a solid. Formulas show which atoms are joined, and no multiple bonds.", "caveat": "In rev-vdW-DF2's tests of this slab with Cl, CO and an adatom, a finer k-mesh than the energies' moved an energy of adsorption by up to 0.01 eV (0.8%), a wider cell (where the site was the same) by 0.009 eV (0.7%), and more held layers by 0.03 eV (2.3%), where the percentages are of those energies' mean size.", "series": ["Thermal ALD on NiSi(111) with SiH3Cl, in which the metal's precursor changes", "Thermal ALD on NiSi(111) from NiCp(NO), in which the co-reactant changes", "Thermal ALD from NiCp(NO) and SiH3Cl, in which the film or its face changes"], "conditions": "NiCp(NO) at 10 Pa for 2 s, then SiH3Cl at 100 Pa for 10 s, each followed by 5 s in vacuum.", "method": {"slab": "The slab was cut from the crystal at rev-vdW-DF2's lattice (a = 5.156, b = 3.364, c = 5.600 Å), and is 8.2 Å thick, with its lowest 57% of atoms held and Ni and Si outermost. In rev-vdW-DF2 it had the lowest surface energy, by only 1 to 3%, of 39 endings of 9 low-index faces that aren't polar, each in its smallest cell, at chemical potentials midway between those of the film's equilibria with its two neighbouring solids.", "dft": "Plane-wave PAW DFT in our DFT code. Each adsorbed fragment and each step was calculated alone on a slab about 11 to 14 Å wide. Learned potentials proposed poses and paths, and rev-vdW-DF2 gave the structures and the adsorbates' harmonic vibrations. r²SCAN+rVV10, optB88-vdW and RPBE are single points on those. optB88-vdW is close kin to rev-vdW-DF2, so their agreement shows little. RPBE has no dispersion, and can leave a molecule unbound on those structures, which acts as a false barrier to its landing, so its kinetics means little for bulky precursors.", "network": "The steps were listed by rule: the loss of each ligand, the scissions of small fragments, chosen transfers of H and of ligands, and the ways to volatile products. A step outside that list may be faster. A metal complex or silane that any of our cycles doses is taken only in the pose in which it lands, even where a step makes it on the face. Some have a form that is lower by 0.2 to about 2 eV, so such a step can be far too slow. A larger ligand breaks down only by the one or two routes that a rough search with the learned potential PET-MAD found easiest, and takes H in one order. That choice matters: for one Ru precursor, adding other cycles' carbon fragments cut the growth 7 to 600 times, and the precursor's own deposition thousands of times.", "rates": "Harmonic transition-state theory, on the adsorbates' own modes less a saddle's lowest, with those under 50 cm⁻¹ raised to that, and ideal gases with their full entropy. There's no tunnelling, and equivalent paths count once. Diffusion and a molecule's landing in its adsorbed state are assumed to have no barrier. An atom joins or leaves a solid, with no barrier, as a bare adatom. On a flat face a lone one usually lies well above the solid, so the last ligand may leave more easily at a real step or island. A metal atom can also do so with one of the face's O, as at a kink, and in a further run with one halogen. Either can give etching, which may or may not be real. Where DFT's layers of a compound film's own elements, or of Al or Zn, gather into islands, atoms also pass straight between those and the solids, which can speed etching as well as growth, though a step's values are a lone adatom's. Other atoms first have to leave theirs.", "simulation": "Our own mean-field rate equations, with 15 sites a nm² and nothing fitted to measurements, ran from the clean face for up to 100 cycles. Residues can go on building up for thousands, so even a growth that isn't marked as still changing may later fall, or stop. By-products never return, one with a metal, Si or B but no C or H leaves no faster than its vapour pressure in that functional allows (where it isn't also a reactant, and the calculated solids and 100 Pa of O2 can make it up; RPBE's is often many powers of ten above the others', and can give false etching), and the face keeps its structure. In a cycle, residues stay on top and block the face, and a solid that their chemical potentials favour is only noted. The precursor was also run by itself, on the steps that all its cycles on this face share, and once more with its metal's carbides, nitrides, oxides and phosphides free to grow and one atomic layer of the film within reach. Any carbon of its own can also become graphite, with no barrier, in a third such run, and in no other. In those three its own O, and its N except on a nitride, are crowded as its other fragments are. No other solid has a surface of its own, so the model can miss the growth of an oxide that ends a real window. The cycles ended sooner only where they repeated exactly, or were very slow to integrate. Any others are marked as still changing if their deposit varied by over 5% plus 0.005 atoms a nm² in the last 30, unless they swing. A swing's mean can depend on the time steps. The metal and each calculated compound of the film's two elements can grow, with no barrier to nucleation or to mixing, though a bare metal atom reaches a compound only through its pure solid, and one atomic layer of the earlier film can react in each cycle, or in the whole of a reactant's run by itself. Many windows rest on that depth. Si or B that nothing takes up stays adsorbed, so its dose limits itself by assumption. Bare foreign adatoms that are under 1e-20 a site name no solid, unless the face also holds islands of them, or bare carbon chains.", "crowding": "A fragment's binding weakens as in DFT's layers of it, or of one with the same two or more atoms other than H, and steeply beyond the densest, which a small cell can make too sharp for a large ligand. Any other, and NH3, is raised by the layer's spreading pressure times its van der Waals footprint, and if it's volatile by at most its binding. Any attraction in DFT's layers is left out, unless single atoms gather into islands. A gas with a calculated vapour pressure counts as volatile above 1e-4 Pa, a sharp switch that can itself start or stop the growth. Only this cycle's own layers lend their curves, so another cycle on this face may crowd the same fragment differently. A molecule that may lie on top of the layer takes almost no room, so one that evaporates slowly can pile up past a layer. A metal complex's saddle is raised as its reactants are, and any other by the mean of its two sides. There are no hydrogen bonds between unlike species, so NH3 and H2O are hindered too much. In 5678 of our rev-vdW-DF2 calculations of a fragment or a saddle in a layer of another, made after this rule was chosen, the mean rise was 0.52 eV, and 0.80 eV by this rule, whose mean error was 0.50 eV (77% of the rises' mean size). 40% of those layers were of O, CO, Cl or F, and 75% on pure metals. A full layer can jam, since a step's products need their whole size in it, which can give a false lack of growth. Growth can be very sensitive to those sizes: making one residue 7% smaller cut one cycle's a hundredfold, and giving fragments that differ only in H their own sizes, in place of one, moved some onsets by over 200 K, in several functionals alike. The model also assumes that H crowds only H, that bare metal atoms crowd only each other, that a co-reactant's own O, N, halogen, Si, B, Al or Zn species crowd only each other (but for O beside a halide or oxide precursor), and that all the rest crowd each other. In DFT's layers those groups do crowd each other. The assumption stands in for a real layer's defects and for reactions on top of it, so the groups' amounts can add up to more than a real face holds. One further run has a single group. Where a layer was calculated in two cells, and its lone fragment binds more strongly in the wider one than in the narrower, that gain counts as part of the crowding here, also for the fragments that take its curve, and so isn't in the printed steps."}, "checks_against_measurements": ["This model missed our pass mark against published processes (70% of each outcome right, and temperatures within 50 K, better than guessing their median and 75% in order). So did an earlier version, whose cases guided its changes. It ran at its own doses, on flat faces, and is fitted to no case, but wasn't built blind to any. Growth counted, self-limited or not, at any temperature that the paper tried, unless one foreign solid stayed favoured. The figures are rev-vdW-DF2's. Its new cases are too few for a pass. Of 6 processes that grew the metal, it grew it in 3, but all of those are just old cases with one more dose. In 6 that grew an oxide or a nitride, it grew no metal, but nothing else either. For 7 precursors, its temperatures of decomposition were a mean 219 K from the published ones (42% of the absolute temperature; +162 K with its sign), or 120 K (23%; +40 K) if their carbon can become graphite, against 85 K for guessing their median. Many of the published ones are only upper bounds, and one is disputed. On the old cases, which are no test of the changes, it grew the metal in 19 of the 24 that did (RPBE in 4, and rev-vdW-DF2 in 2 if every adsorbate crowds every other), and wrongly in 3 of the 11 that didn't. It was off by 78 K (16%; +58 K) in 18 lowest reported temperatures of growth, against 47 K for guessing, and by 267 K (50%; +255 K) in 8 of decomposition, or 126 K (24%; +37 K) with graphite, against 86 K. Temperatures outside 50 to 650 °C count as those ends, and without graphite 9 of the 15 precursors didn't decompose below 650 °C. Most of the processes that grew the metal burn the ligands of Ru, Rh or Ir, and none confirms the model's growth from a chloride, or of a silicide or an aluminide.", "Against the tabulated enthalpies of 26 whole reactions of 12 precursors (halides, carbonyls and RuO₄), for each molecule of precursor, the mean absolute error was 1.57 eV (47% of the mean size) in rev-vdW-DF2, 1.59 (47%) in r²SCAN+rVV10, 1.94 (57%) in optB88-vdW and 1.76 (52%) in RPBE. Every one was too far uphill in every method, so the methods' spread doesn't show this error. VASP repeated three of them in all but RPBE, and was a further 0.05 to 0.36 eV uphill (2% to 13% of the error). In rev-vdW-DF2, 93 differences between them of over 0.3 eV (5.1 on average) were 15% off, and 95% had the right sign. So rev-vdW-DF2 missed our pass mark (0.5 eV and 15%). For 3 that burn two precursors' ligands, the mean absolute error was 5.53 eV (8.9% of the mean size) in rev-vdW-DF2, 4.46 (7.1%) in r²SCAN+rVV10, 5.67 (9.1%) in optB88-vdW and 4.88 (7.8%) in RPBE. So rev-vdW-DF2 missed our pass mark (the same).", "Against 15 barriers of small molecules on Ru, Rh, Ir and NiAl, derived from measurements (three are those of functionals that match molecular beams, one of them RPBE), the mean absolute error was 0.41 eV (46% of the mean size) in rev-vdW-DF2, 0.50 (55%) in r²SCAN+rVV10, 0.35 (39%) in optB88-vdW and 0.16 (18%) in RPBE. On average rev-vdW-DF2 put the 7 from the gas 0.56 eV (77%) too low, the 5 splittings on the surface 0.29 eV (31%) too low and the 3 recombinations 0.28 eV (22%) too high. In rev-vdW-DF2, 29 differences between them of over 0.2 eV (0.87 on average) were 58% off, and 86% had the right sign. So rev-vdW-DF2 missed our pass mark (0.2 eV and 25%, with differences under 50% off and 85% right in sign). RPBE met it. Trends between faces are barely tested. No measured case had a halogen, a precursor or a large ligand, or was on Mo or a silicide.", "Against 9 binding energies of H, O and small molecules on Ru, Rh and Ir, derived from measurements, the mean absolute error was 0.33 eV (29% of the mean size) in rev-vdW-DF2, 0.49 (43%) in r²SCAN+rVV10, 0.33 (29%) in optB88-vdW and 0.29 (25%) in RPBE. In rev-vdW-DF2, all of them were too strong. RPBE's error is mostly that of NH₃ and two alkanes, which it binds too weakly or not at all. In rev-vdW-DF2, 7 differences between them of over 0.2 eV (0.61 on average) were 25% off, and 100% had the right sign. So rev-vdW-DF2 missed our pass mark (0.2 eV and 25%, with differences under 50% off and 85% right in sign). Trends between faces are barely tested. No measured case had a halogen, a precursor or a large ligand, or was on Mo or a compound."], "this_network": {"fragments": 89, "steps": {"with a saddle": 127, "with no saddle on their lowest proposed path": 2, "with an estimated top": 1, "dropped, since a fragment of theirs falls apart by itself": 1}, "layers": 24}, "how_steps_are_given": "Each functional's list is the reaction energy and the barrier (electronic, in eV), and log10 of the rate constant per second at 200, 300 and 400 °C. All are for the bare face, and count from reactants that lie apart, so crowding changes them. A rate is the constant times each reactant's coverage, and a landing's is for one site at its dose's pressure. The bonds and the prefactor are rev-vdW-DF2's, and the prefactor goes with the electronic barrier at 300 °C. The lists of fastest steps rank only scissions, chosen transfers and desorption, and not additions or most other reverse steps, which may be faster.", "cycle": {"simulation": "rev-vdW-DF2's at 600 °C", "outcome": "self-limited growth, off the film's composition, with solid C favoured", "its mean cycle's balance for each Ni atom, to two figures, without traces but with side reactions, which an endless supply of gas can make huge": "NiCp(NO)(g) + 4 SiH3Cl(g) → NiSi2(s) + 0.23 CpH(g) + 2 SiCl2(g) + 1.1 C2H2(g) + 0.63 HCN(g) + 0.99 CO(g) + 6.3 H2(g) + 0.18 N2(g)", "route": "One closed route along that cycle's net flows, for one unit of NiSi2. Others run beside it, so its net reaction needn't be the balance.", "net": {"reaction": "NiCp(NO)(g) + 4 SiH3Cl(g) → NiSi2(s) + 1/3 CpH(g) + 2 SiCl2(g) + 2/3 C2H2(g) + HCN(g) + CO(g) + 19/3 H2(g)", "electronic energy, and free energy at 200, 300 and 400 °C with each gas at 1 bar, in eV": {"rev-vdW-DF2": [2.96, -1.52, -2.34, -3.17], "r²SCAN+rVV10": [3.69, -0.79, -1.61, -2.44], "optB88-vdW": [3.07, -1.41, -2.23, -3.06], "RPBE": [3.12, -1.36, -2.18, -3.01]}, "agreement": "The functionals agree on the sign at 300 °C, where they differ by up to 0.73 eV, or 35% of its mean size.", "by_other_methods": {"about": "Enthalpy at 298 K, partly from measurement. The gases and the solid's free atoms are in each method, in Gaussians, with rev-vdW-DF2's vibrations. The atoms condense by their elements' measured enthalpies of sublimation (CRC Handbook, 2000), and a compound forms from its elements in rev-vdW-DF2. It has no spin–orbit coupling, whose lowering of a heavy atom would put deposition further downhill. No rate or simulation uses it. Against the tabulated enthalpies of 12 reductions of gaseous halides and oxides by H₂, the mean absolute error was 0.46 eV (20% of the mean size) in ωB97M-V, 0.55 (23%) in ωB97M(2) and 0.35 (15%) in CCSD(T). So ωB97M-V missed our pass mark (0.5 eV and 15%). On the 26 reactions by which the slabs' methods were checked, the mean absolute error was 0.72 eV (21% of the mean size) in ωB97M-V, 0.85 (25%) in ωB97M(2) and 0.32 (9.4%) in CCSD(T). On the 3 that burn ligands, the mean absolute error was 1.68 eV (2.7% of the mean size) in ωB97M-V, 1.68 (2.7%) in ωB97M(2) and 0.32 (2.1%) in CCSD(T) (on the 1 that gave a value). No scored case had Rh or Ir. The double hybrid ωB97M(2) can break down on Ni and Co complexes: it gives 4.0 eV for Ni(CO)4 → Ni + 4 CO, over twice CCSD(T)'s 1.9. No scored case had Co.", "enthalpy_at_25_°C_eV": {"CCSD(T)": 2.05, "ωB97M-V": 0.92, "ωB97M(2)": 2.75}}}, "doses": [{"dose": "NiCp(NO)", "sum": "NiCp(NO)(g) + 7/3 Si* → NiSi2(s) + 1/3 cyclo[CH(Si)CHCHCHCH]* + 2/3 C2H2(g) + HCN(g) + CO(g) + 1/2 H2(g)", "steps": [{"step": "NiCp(NO)(g) → NiCp(NO)*", "rev-vdW-DF2": [-2.77, 0.0, 3.8, 3.8, 3.7], "r²SCAN+rVV10": [-3.27, 0.0, 3.8, 3.8, 3.7], "optB88-vdW": [-2.86, 0.0, 3.8, 3.8, 3.7], "RPBE": [-1.33, 0.0, 3.8, 3.8, 3.7]}, {"step": "NiCp(NO)* → Ni(Cp)* + NO*", "rev-vdW-DF2": [-0.96, 0.27, 10.0, 10.4, 10.8], "r²SCAN+rVV10": [-1.04, 0.36, 9.0, 9.6, 10.1], "optB88-vdW": [-0.95, 0.28, 9.8, 10.3, 10.7], "RPBE": [-0.72, 0.31, 9.5, 10.1, 10.5], "bonds_at_the_saddle": "Ni–N 2.27 Å", "log10_prefactor": 12.8}, {"step": "Ni(Cp)* → Ni* + (Cp)*", "rev-vdW-DF2": [-0.29, 1.06, 1.6, 3.6, 4.9], "r²SCAN+rVV10": [-0.38, 1.1, 1.3, 3.3, 4.7], "optB88-vdW": [-0.23, 1.04, 1.9, 3.8, 5.2], "RPBE": [-0.02, 1.24, -0.3, 2.0, 3.6], "bonds_at_the_saddle": "Ni–C 2.95 Å", "log10_prefactor": 12.9}, {"step": "(Cp)* → cyclo[CCHCHCHCH]* + H*", "times": "2/3", "rev-vdW-DF2": [0.35, 1.64, -2.6, 0.2, 2.2], "r²SCAN+rVV10": [0.31, 1.68, -3.1, -0.1, 1.9], "optB88-vdW": [0.28, 1.65, -2.8, 0.1, 2.1], "RPBE": [0.14, 1.78, -4.1, -1.0, 1.1], "bonds_at_the_saddle": "C–H 1.87 Å", "log10_prefactor": 14.6}, {"step": "(Cp)* + Si* → cyclo[CH(Si)CHCHCHCH]*", "times": "1/3", "rev-vdW-DF2": [0.59, 0.95, 3.8, 5.6, 6.9], "r²SCAN+rVV10": [0.7, 1.14, 1.8, 4.0, 5.5], "optB88-vdW": [0.51, 0.9, 4.4, 6.1, 7.3], "RPBE": [0.54, 0.79, 5.6, 7.1, 8.1], "bonds_at_the_saddle": "Si–C 2.34 Å", "log10_prefactor": 14.0}, {"step": "cyclo[CCHCHCHCH]* → cyclo[CCCHCHCH]* + H*", "times": "2/3", "rev-vdW-DF2": [-0.51, 0.87, 5.7, 7.0, 7.9], "r²SCAN+rVV10": [-0.6, 0.93, 5.0, 6.5, 7.5], "optB88-vdW": [-0.53, 0.92, 5.1, 6.6, 7.6], "RPBE": [-0.54, 0.88, 5.5, 6.8, 7.8], "bonds_at_the_saddle": "C–H 1.49 Å", "log10_prefactor": 14.6}, {"step": "cyclo[CCCHCHCH]* → CHCHCHCC*", "times": "2/3", "rev-vdW-DF2": [0.7, 2.16, -9.4, -5.5, -2.7], "r²SCAN+rVV10": [0.67, 2.22, -10.1, -6.0, -3.2], "optB88-vdW": [0.69, 2.11, -8.9, -5.1, -2.4], "RPBE": [0.99, 2.29, -10.8, -6.7, -3.7], "bonds_at_the_saddle": "C–C 2.09 Å", "log10_prefactor": 13.5}, {"step": "CHCHCHCC* → CHCHCH* + C2*", "times": "2/3", "rev-vdW-DF2": [-0.01, 1.52, -3.0, -0.2, 1.7], "r²SCAN+rVV10": [-0.2, 1.47, -2.4, 0.2, 2.1], "optB88-vdW": [-0.03, 1.54, -3.2, -0.4, 1.6], "RPBE": [-0.01, 1.61, -3.9, -1.0, 1.1], "bonds_at_the_saddle": "C–C 2.18 Å", "log10_prefactor": 13.2}, {"step": "CHCHCH* → C2H2* + CH*", "times": "2/3", "rev-vdW-DF2": [0.18, 1.6, -3.5, -0.6, 1.4], "r²SCAN+rVV10": [0.06, 1.6, -3.4, -0.6, 1.4], "optB88-vdW": [0.27, 1.67, -4.2, -1.2, 0.9], "RPBE": [0.25, 1.78, -5.3, -2.2, 0.1], "bonds_at_the_saddle": "C–C 2.24 Å", "log10_prefactor": 13.5}, {"step": "C2H2* → C2H2(g)", "times": "2/3", "rev-vdW-DF2": [2.81, 2.81, -11.8, -6.8, -3.2], "r²SCAN+rVV10": [3.17, 3.17, -15.7, -9.9, -5.9], "optB88-vdW": [2.72, 2.72, -10.8, -5.9, -2.5], "RPBE": [2.24, 2.24, -5.7, -1.7, 1.1], "log10_prefactor": 18.0}, {"step": "C2* → 2 C*", "times": "2/3", "rev-vdW-DF2": [0.35, 1.96, -7.2, -3.6, -1.1], "r²SCAN+rVV10": [0.06, 2.13, -9.0, -5.1, -2.3], "optB88-vdW": [0.35, 1.92, -6.8, -3.3, -0.8], "RPBE": [0.31, 1.99, -7.5, -3.8, -1.3], "bonds_at_the_saddle": "C–C 2.45 Å", "log10_prefactor": 13.6}, {"step": "NO* → N* + O*", "rev-vdW-DF2": [-2.54, 0.16, 11.7, 11.9, 12.1], "r²SCAN+rVV10": [-2.74, 0.22, 11.0, 11.4, 11.7], "optB88-vdW": [-2.61, 0.11, 12.2, 12.3, 12.5], "RPBE": [-2.57, 0.16, 11.6, 11.9, 12.1], "bonds_at_the_saddle": "N–O 1.80 Å", "log10_prefactor": 13.3}, {"step": "CH* → C* + H*", "times": "2/3", "rev-vdW-DF2": [0.42, 1.76, -4.0, -1.0, 1.2], "r²SCAN+rVV10": [0.24, 1.87, -5.2, -1.9, 0.4], "optB88-vdW": [0.39, 1.78, -4.2, -1.2, 1.0], "RPBE": [0.43, 1.78, -4.2, -1.2, 1.0], "bonds_at_the_saddle": "C–H 1.73 Å", "log10_prefactor": 14.5}, {"step": "C* + N* → CN*", "rev-vdW-DF2": [-0.04, 1.46, -2.2, 0.5, 2.4], "r²SCAN+rVV10": [0.16, 1.75, -5.3, -2.0, 0.2], "optB88-vdW": [0.02, 1.47, -2.3, 0.4, 2.3], "RPBE": [0.02, 1.53, -3.0, -0.2, 1.8], "bonds_at_the_saddle": "C–N 2.06 Å", "log10_prefactor": 13.3}, {"step": "CN* + H* → HCN*", "rev-vdW-DF2": [-0.37, 1.0, 3.0, 4.8, 6.1], "r²SCAN+rVV10": [-0.32, 1.09, 2.1, 4.1, 5.5], "optB88-vdW": [-0.37, 1.05, 2.5, 4.4, 5.8], "RPBE": [-0.4, 1.07, 2.3, 4.3, 5.6], "bonds_at_the_saddle": "C–H 1.97 Å", "log10_prefactor": 13.6}, {"step": "HCN* → HCN(g)", "rev-vdW-DF2": [2.14, 2.14, -4.6, -0.8, 1.9], "r²SCAN+rVV10": [2.41, 2.41, -7.6, -3.2, -0.1], "optB88-vdW": [2.06, 2.06, -3.8, -0.1, 2.5], "RPBE": [1.33, 1.33, 3.9, 6.3, 7.9], "log10_prefactor": 18.0}, {"step": "C* + O* → CO*", "rev-vdW-DF2": [1.06, 2.01, -8.1, -4.3, -1.7], "r²SCAN+rVV10": [1.48, 2.35, -11.7, -7.3, -4.3], "optB88-vdW": [1.08, 2.03, -8.2, -4.5, -1.8], "RPBE": [0.68, 2.07, -8.6, -4.8, -2.1], "bonds_at_the_saddle": "C–O 2.00 Å", "log10_prefactor": 13.4}, {"step": "CO* → CO(g)", "rev-vdW-DF2": [1.01, 1.01, 5.8, 7.6, 8.7], "r²SCAN+rVV10": [1.08, 1.08, 5.2, 7.0, 8.3], "optB88-vdW": [0.98, 0.98, 6.2, 7.8, 9.0], "RPBE": [0.68, 0.68, 9.4, 10.5, 11.2], "log10_prefactor": 16.5}, {"step": "2 H* → H2*", "times": "1/2", "rev-vdW-DF2": [1.15, 1.33, -0.4, 2.0, 3.7], "r²SCAN+rVV10": [1.43, 1.52, -2.3, 0.4, 2.3], "optB88-vdW": [1.15, 1.39, -1.0, 1.5, 3.2], "RPBE": [1.08, 1.35, -0.6, 1.8, 3.5], "bonds_at_the_saddle": "H–H 0.88 Å", "log10_prefactor": 13.7}, {"step": "H2* → H2(g)", "times": "1/2", "rev-vdW-DF2": [0.07, 0.07, 10.9, 10.9, 10.8], "r²SCAN+rVV10": [0.06, 0.06, 11.0, 11.0, 10.9], "optB88-vdW": [0.08, 0.08, 10.7, 10.7, 10.7], "RPBE": [-0.02, 0.0, 11.8, 11.6, 11.4], "log10_prefactor": 11.5}, {"step": "Ni* → Ni(s)", "reaction_energy_eV": {"rev-vdW-DF2": 0.51, "r²SCAN+rVV10": 0.51, "optB88-vdW": 0.49, "RPBE": 0.59}}, {"step": "1/2 Ni(s) + Si* → 1/2 NiSi2(s)", "times": "2", "reaction_energy_eV": {"rev-vdW-DF2": -0.02, "r²SCAN+rVV10": 0.07, "optB88-vdW": -0.04, "RPBE": 0.0}}]}, {"dose": "SiH3Cl", "sum": "1/3 cyclo[CH(Si)CHCHCHCH]* + 4 SiH3Cl(g) → 1/3 CpH(g) + 2 SiCl2(g) + 35/6 H2(g) + 7/3 Si*", "steps": [{"step": "cyclo[CH(Si)CHCHCHCH]* → (Cp)* + Si*", "times": "1/3", "rev-vdW-DF2": [-0.59, 0.37, 10.1, 10.8, 11.3], "r²SCAN+rVV10": [-0.7, 0.44, 9.3, 10.1, 10.7], "optB88-vdW": [-0.51, 0.39, 9.8, 10.6, 11.1], "RPBE": [-0.54, 0.25, 11.4, 11.8, 12.2], "bonds_at_the_saddle": "Si–C 2.34 Å", "log10_prefactor": 14.0}, {"step": "SiH3Cl(g) → SiH3Cl*", "times": "4", "rev-vdW-DF2": [-0.35, 0.0, 5.0, 5.0, 4.9], "r²SCAN+rVV10": [-0.37, 0.0, 5.0, 5.0, 4.9], "optB88-vdW": [-0.41, 0.0, 5.0, 5.0, 4.9], "RPBE": [0.18, 0.18, 0.7, 1.3, 1.7]}, {"step": "SiH3Cl* → SiH2Cl* + H*", "times": "4", "rev-vdW-DF2": [-1.26, 0.17, 9.8, 10.1, 10.3], "r²SCAN+rVV10": [-1.47, 0.14, 10.2, 10.4, 10.6], "optB88-vdW": [-1.24, 0.22, 9.2, 9.6, 9.9], "RPBE": [-1.21, 0.27, 8.8, 9.3, 9.6], "bonds_at_the_saddle": "Si–H 1.50 Å", "log10_prefactor": 11.6}, {"step": "SiH2Cl* → SiHCl* + H*", "times": "4", "rev-vdW-DF2": [-0.5, 0.47, 8.2, 9.0, 9.5], "r²SCAN+rVV10": [-0.61, 0.36, 9.3, 9.9, 10.3], "optB88-vdW": [-0.44, 0.6, 6.7, 7.8, 8.5], "RPBE": [-0.53, 0.51, 7.7, 8.6, 9.2], "bonds_at_the_saddle": "Si–H 2.12 Å", "log10_prefactor": 13.1}, {"step": "SiHCl* → SiCl* + H*", "times": "4", "rev-vdW-DF2": [-0.83, 0.28, 9.7, 10.2, 10.5], "r²SCAN+rVV10": [-1.05, 0.26, 9.9, 10.3, 10.7], "optB88-vdW": [-0.73, 0.32, 9.2, 9.8, 10.2], "RPBE": [-0.76, 0.37, 8.7, 9.4, 9.8], "bonds_at_the_saddle": "Si–H 1.50 Å", "log10_prefactor": 12.6}, {"step": "(Cp)* + H* → CpH*", "times": "1/3", "rev-vdW-DF2": [0.35, 1.22, 0.4, 2.6, 4.1], "r²SCAN+rVV10": [0.45, 1.38, -1.3, 1.2, 3.0], "optB88-vdW": [0.37, 1.24, 0.2, 2.4, 4.0], "RPBE": [0.32, 1.19, 0.7, 2.9, 4.4], "bonds_at_the_saddle": "C–H 1.46 Å", "log10_prefactor": 13.3}, {"step": "CpH* → CpH(g)", "times": "1/3", "rev-vdW-DF2": [1.98, 1.98, -1.5, 2.1, 4.6], "r²SCAN+rVV10": [2.3, 2.3, -4.9, -0.7, 2.2], "optB88-vdW": [1.89, 1.89, -0.5, 2.9, 5.2], "RPBE": [0.78, 0.78, 11.3, 12.7, 13.1], "log10_prefactor": 19.5}, {"step": "SiCl* → Cl* + Si*", "times": "2", "rev-vdW-DF2": [-0.37, 0.65, 5.4, 6.6, 7.4], "r²SCAN+rVV10": [-0.43, 0.63, 5.6, 6.8, 7.6], "optB88-vdW": [-0.37, 0.72, 4.6, 5.9, 6.9], "RPBE": [-0.32, 0.76, 4.2, 5.6, 6.6], "bonds_at_the_saddle": "Si–Cl 2.78 Å", "log10_prefactor": 12.3}, {"step": "SiCl* + Cl* → SiCl2*", "times": "2", "rev-vdW-DF2": [0.84, 1.19, -0.3, 1.9, 3.4], "r²SCAN+rVV10": [1.06, 1.4, -2.5, 0.1, 1.9], "optB88-vdW": [0.74, 1.2, -0.4, 1.8, 3.4], "RPBE": [0.78, 1.32, -1.7, 0.7, 2.4], "bonds_at_the_saddle": "Cl–Si 2.42 Å", "log10_prefactor": 12.3}, {"step": "SiCl2* → SiCl2(g)", "times": "2", "rev-vdW-DF2": [2.4, 2.4, -7.6, -3.3, -0.4], "r²SCAN+rVV10": [2.8, 2.8, -11.8, -6.9, -3.4], "optB88-vdW": [2.39, 2.39, -7.5, -3.3, -0.3], "RPBE": [1.79, 1.79, -1.1, 2.0, 4.2], "log10_prefactor": 17.7}, {"step": "2 H* → H2*", "times": "35/6", "values": "as above"}, {"step": "H2* → H2(g)", "times": "35/6", "values": "as above"}]}]}, "competing_reactions": {"fastest_steps_of_each_reactant_and_ligand": {"NiCp(NO)*": [{"step": "NiCp(NO)* → Ni(Cp)* + NO*", "values": "as above"}, {"step": "NiCp(NO)* → Ni(NO)* + (Cp)*", "note": "Its top is the highest of several saddles.", "rev-vdW-DF2": [-0.54, 1.15, 0.8, 2.9, 4.3], "r²SCAN+rVV10": [-0.52, 1.25, -0.2, 2.0, 3.6], "optB88-vdW": [-0.38, 1.18, 0.5, 2.6, 4.1], "RPBE": [-0.55, 1.53, -3.2, -0.4, 1.5], "bonds_at_the_saddle": "Ni–C 2.55 Å", "log10_prefactor": 13.0}, {"step": "NiCp(NO)* → Ni(cyclo[CCHCHCHCH])(NO)* + H*", "rev-vdW-DF2": [-0.09, 1.66, -3.0, -0.2, 1.8], "r²SCAN+rVV10": [-0.23, 1.68, -3.2, -0.4, 1.6], "optB88-vdW": [-0.08, 1.76, -4.0, -1.1, 1.0], "RPBE": [0.14, 1.93, -5.8, -2.5, -0.2], "bonds_at_the_saddle": "C–H 1.59 Å", "log10_prefactor": 14.4}, {"step": "NiCp(NO)* → NiCp(NO)(g)", "rev-vdW-DF2": [2.77, 2.77, -11.4, -6.4, -2.9], "r²SCAN+rVV10": [3.27, 3.27, -16.7, -10.8, -6.6], "optB88-vdW": [2.86, 2.86, -12.4, -7.2, -3.6], "RPBE": [1.33, 1.33, 3.9, 6.3, 7.9], "log10_prefactor": 17.9}], "SiH3Cl*": [{"step": "SiH3Cl* → SiH3Cl(g)", "rev-vdW-DF2": [0.35, 0.35, 11.6, 12.1, 12.4], "r²SCAN+rVV10": [0.37, 0.37, 11.5, 12.0, 12.3], "optB88-vdW": [0.41, 0.41, 11.0, 11.6, 11.9], "RPBE": [-0.18, 0.0, 13.0, 13.1, 13.1], "log10_prefactor": 15.2}, {"step": "SiH3Cl* → SiH2Cl* + H*", "values": "as above"}, {"step": "SiH3Cl* → SiH3* + Cl*", "rev-vdW-DF2": [-1.33, 6.8, 7.7, 8.3], "r²SCAN+rVV10": [-1.53, 0.44, 7.2, 8.0, 8.6], "optB88-vdW": [-1.3, 0.55, 6.1, 7.1, 7.8], "RPBE": [-1.27, 0.61, 5.5, 6.6, 7.4], "bonds_at_the_saddle": "Si–Cl 2.31 Å", "log10_prefactor": 11.9}], "(Cp)*": [{"step": "(Cp)* → cyclo[CCHCHCHCH]* + H*", "values": "as above"}, {"step": "(Cp)* → CHCHCHCHCH*", "rev-vdW-DF2": [0.45, 1.62, -3.4, -0.5, 1.6], "r²SCAN+rVV10": [0.36, 1.63, -3.6, -0.6, 1.5], "optB88-vdW": [0.39, 1.65, -3.7, -0.7, 1.4], "RPBE": [0.47, 1.68, -4.0, -1.0, 1.1], "bonds_at_the_saddle": "C–C 2.28 Å", "log10_prefactor": 13.8}], "NO*": [{"step": "NO* → N* + O*", "values": "as above"}, {"step": "NO* → NO(g)", "rev-vdW-DF2": [2.82, 2.82, -12.1, -7.0, -3.4], "r²SCAN+rVV10": [2.98, 2.98, -13.9, -8.5, -4.7], "optB88-vdW": [2.85, 2.85, -12.4, -7.2, -3.6], "RPBE": [1.91, 1.91, -2.4, 1.0, 3.4], "log10_prefactor": 17.8}]}, "the_precursor_alone": {"about": "One dose and purge of the precursor on the clean face at 400 °C, in rev-vdW-DF2's simulation.", "gases_given_off_less_taken_up_per_nm2": {"NiCp(NO)(g)": -7.1, "N2(g)": 3.4, "CpH(g)": 2.5, "H2(g)": 0.68, "C2H2(g)": 0.14}, "left_on_each_nm2": {"O*": 7.1, "Ni*": 2.7, "cyclo[CH(Si)CHCHCHCH]*": 2.5, "cyclo[CCCHCHCH]*": 1.9, "N*": 0.23, "CHCHCH*": 0.14}, "one_of_its_routes": "NiCp(NO)(g) → Ni* + 2/3 CpH(g) + 1/3 cyclo[CCCHCHCH]* + 1/2 N2(g) + O*", "steps": [{"step": "NiCp(NO)(g) → NiCp(NO)*", "values": "as above"}, {"step": "NiCp(NO)* → Ni(Cp)* + NO*", "values": "as above"}, {"step": "Ni(Cp)* → Ni* + (Cp)*", "times": "2/3", "values": "as above"}, {"step": "Ni(Cp)* → Ni(cyclo[CCHCHCHCH])* + H*", "times": "1/3", "rev-vdW-DF2": [-0.15, 1.59, -2.7, -0.2, 1.7], "r²SCAN+rVV10": [-0.31, 1.61, -3.0, -0.4, 1.5], "optB88-vdW": [-0.12, 1.62, -3.1, -0.4, 1.4], "RPBE": [-0.04, 1.89, -6.0, -2.8, -0.6], "bonds_at_the_saddle": "C–H 1.36 Å", "log10_prefactor": 13.8}, {"step": "Ni(cyclo[CCHCHCHCH])* → Ni* + cyclo[CCHCHCHCH]*", "times": "1/3", "rev-vdW-DF2": [0.21, 0.93, 3.7, 5.4, 6.5], "r²SCAN+rVV10": [0.24, 1.13, 1.6, 3.6, 5.0], "optB88-vdW": [0.18, 0.84, 4.7, 6.2, 7.2], "RPBE": [0.15, 0.96, 3.4, 5.1, 6.3], "bonds_at_the_saddle": "Ni–C 2.08 Å", "log10_prefactor": 13.5}, {"step": "cyclo[CCHCHCHCH]* → cyclo[CCCHCHCH]* + H*", "times": "1/3", "values": "as above"}, {"step": "(Cp)* + H* → CpH*", "times": "2/3", "values": "as above"}, {"step": "CpH* → CpH(g)", "times": "2/3", "values": "as above"}, {"step": "NO* → N* + O*", "values": "as above"}, {"step": "2 N* → N2*", "times": "1/2", "rev-vdW-DF2": [1.13, 2.21, -10.1, -6.0, -3.1], "r²SCAN+rVV10": [1.26, 2.37, -11.8, -7.4, -4.3], "optB88-vdW": [1.23, 2.24, -10.4, -6.2, -3.3], "RPBE": [1.17, 2.2, -9.9, -5.9, -3.0], "bonds_at_the_saddle": "N–N 2.04 Å", "log10_prefactor": 13.4}, {"step": "N2* → N2(g)", "times": "1/2", "rev-vdW-DF2": [0.29, 0.29, 13.0, 13.1, 13.1], "r²SCAN+rVV10": [0.42, 0.42, 12.9, 13.1, 13.1], "optB88-vdW": [0.25, 0.25, 13.0, 13.1, 13.1], "RPBE": [-0.59, 0.0, 13.0, 13.1, 13.1], "log10_prefactor": 15.6}]}, "by_thermodynamics": {"about": "Each reactant's most favourable overall reaction by itself or with the film, whatever its rate, among the calculated solids and this network's gases, by rev-vdW-DF2's free energy at 300 °C.", "NiCp(NO)": {"reaction": "27/2 NiSi(s) + NiCp(NO)(g) → 29/4 Ni2Si(s) + 1/4 Si3N4(s) + 1/2 SiO2(s) + 5 SiC(s) + 5/2 H2(g)", "electronic energy, and free energy at 200, 300 and 400 °C with each gas at 1 bar, in eV": {"rev-vdW-DF2": [-8.32, -9.11, -9.18, -9.25], "r²SCAN+rVV10": [-9.8, -10.59, -10.66, -10.72], "optB88-vdW": [-8.98, -9.77, -9.84, -9.9], "RPBE": [-5.87, -6.66, -6.74, -6.8]}, "agreement": "The functionals agree on the sign at 300 °C, where they differ by up to 3.92 eV, or 43% of its mean size."}, "SiH3Cl": {"reaction": "3/4 NiSi(s) + SiH3Cl(g) → 3/4 NiSi2(s) + 1/4 SiCl4(g) + 3/2 H2(g)", "electronic energy, and free energy at 200, 300 and 400 °C with each gas at 1 bar, in eV": {"rev-vdW-DF2": [-0.2, -0.54, -0.6, -0.66], "r²SCAN+rVV10": [-0.25, -0.59, -0.65, -0.71], "optB88-vdW": [-0.09, -0.43, -0.49, -0.55], "RPBE": [-0.02, -0.36, -0.42]}}}, "decomposition_in_the_gas": {"method": "Single points in Gaussian bases in our DFT code, on PBE0-D3(BJ) structures, for the single steps that a search with the learned potential OrbMol-v2 found likeliest. Saddles have transition-state theory's rates, and bonds that break without one a ceiling, from rejoining at every collision. The rates are for 10 Pa of the vapour in 100 Pa of N2, and are forward ones alone, so less is lost where the products rejoin. Surfaces, chains and routes of several steps aren't counted, and can be far faster. Against 5 measured rates of silanes' and aluminium alkyls' eliminations at high pressure, the rates were off by a mean factor of 18.1 in ωB97M-V, 19.8 in PBE0-D3(BJ) and 86.0 in r²SCAN-D4. As free-energy barriers, in ωB97M-V, 8 differences between them of over 0.2 eV (0.68 on average) were 29% off, and 100% had the right sign. So ωB97M-V missed our pass mark (tenfold, with differences under 50% off and 85% right in sign). No transition metal's rate was checked, nor the slowing at low pressure. These rates aren't in the simulation.", "NiCp(NO)": {"fastest_at_400_°C": "NiCp(NO) → NiCp + NO", "doubts": ["Some of these results are doubtful; see the notes after them."], "log10 of a ceiling on the calculated channels' forward rate per second at 200, 300 and 400 °C": {"ωB97M-V": [-5.5, -1.3, 1.3], "PBE0-D3(BJ)": [-10.2, -5.0, -1.4], "r²SCAN-D4": [-22.2, -14.8, -9.7], "ωB97M(2)": [-17.9, -11.3, -6.7], "CCSD(T)": [-17.3, -10.8, -6.3]}, "notes_on_the_results": {"doubts": ["ωB97M-V's energy of NiCp(NO) → NiCp + NO is 108 kJ/mol below CCSD(T)'s 351 (both electronic), so the main value is unsure."]}}, "SiH3Cl": {"fastest_at_400_°C": "SiH3Cl → SiHCl + H2", "log10 of the calculated channels' forward rate per second at 200, 300 and 400 °C": {"ωB97M-V": [-16.1, -11.2, -7.7], "PBE0-D3(BJ)": [-14.9, -10.2, -6.9], "r²SCAN-D4": [-14.4, -9.8, -6.6], "ωB97M(2)": [-17.2, -12.1, -8.5], "CCSD(T)": [-16.5, -11.5, -8.0]}}}}, "simulated_growth": {"about": "Simulated every 25 °C. Growth is the metal's atoms a nm² in the last cycle, and counts from 0.15. It's unlimited, as in chemical vapour deposition, if it's over 30 or if a dose of the precursor by itself still deposits over a quarter as much after 200 to 1,900 s of it, on the shared steps, which lack any traps or routes that this cycle's add. That deposit may then still be changing, by tenfold or more. What one reactant deposits otherwise is named at about that share, and etching is a net loss of the metal. Such rates assume an endless supply of gas. Self-limited growth needn't be saturated, since the cycle may clear the residues that stop a reactant by itself. A window is where growth is self-limited, the metal's share of the deposit is within 9 at.% of the film's, the precursor doesn't go on depositing with its residues, and no foreign solid is named. One is named only if it's favoured at the end of every dose (in unlimited growth, of the precursor's), among the elements and the incomplete set of compounds, nearly all binary, that were calculated. The face also has to hold over one atom a nm² of each of its foreign elements, even if only in whole ligands, so a solid may be favoured within a window too. Of several, the one that gains most for each of its atoms is named, though another may be more stable. Where the cycles swing, and no solid passes that test in all of them, one that passes it in over half of them is named. Wherever growth passed those tests as self-limited, up to five cycles were also run with the precursor's dose 100 times as long, and likewise with that of any co-reactant with Al or Zn. The precursor's part of a deposit is its metal, and that co-reactant's is all the rest. Unless that part was then under 4.5 atoms a nm², or under 7.5 times the usual growth, whole runs followed with the dose 10 and 100 times as long, and one that swings gives its mean. A rise from one length to the next is steep if each usual dose's length adds over 0.15 atoms a nm², and over a quarter of the usual growth. Growth doesn't count as self-limited where that part passes 45 atoms a nm² (80 for the precursor on a metal, with a co-reactant of Si or B, or with one of Al or Zn where the precursor alone deposits under 0.15) with or after a steep rise, even if it then levels off. Where the hundredfold dose gave under 45, but over 13.5 and over 22.5 times the usual growth, a dose 1,000 times as long was run too, which counts only if its own rise is steep. All those runs start from the clean face, which a longer dose can poison sooner, so a rise can be missed. The amounts are given up to 400 °C, and not for the further runs. All four functionals put every checked deposition from a halide, a carbonyl or RuO4 too far uphill, by about half of its enthalpy's mean size, so a lack of growth, or etching, may be false even where they agree.", "doubt": "The precursor's carbon has no sink in the model's main runs, so any that stays shuts the face, and limits the growth by assumption. A lack of deposition by the precursor alone, or a window's upper end, is therefore no sign that it's stable. In the other limit, if its carbon can also become graphite with no barrier, which may be too easy, the precursor alone still stops up to 650 °C in rev-vdW-DF2. Other residues, or fragments that don't reach bare C, can still shut the face, so that is no sign of stability either. Near or below the simulated amounts of N* and O*, DFT's layers rebuild the face or react, so their saturation is unsure, and a real face may go on reacting.", "rev-vdW-DF2": {"outcomes": {"50 to 275 °C": "no growth of NiSi, with solid Si3N4 favoured", "300 °C": "no growth of NiSi, with solid SiO2 favoured", "325 °C": "no growth of NiSi, with solid C favoured", "350 to 500 °C": "no growth of NiSi, with solid SiO2 favoured", "525 to 575 °C": "no growth of NiSi, with solid C favoured", "600 to 650 °C": "self-limited growth, off the film's composition, with solid C favoured"}, "°C": [100, 150, 200, 250, 300, 350, 400], "Ni in a cycle": [0, 0, 0.016, 0.021, 0.0099, 0, 0], "Si in a cycle": [0, 0, 0.01, 0.031, 0.035, 0, 0], "Ni from the precursor alone, with no sink for its carbon": [0, 0, 0, 0.013, 0, 0, 0], "Ni from the precursor alone, if its residues can form solids, and its carbon graphite, with no barrier": [0, 0, 0, 0.013, 0, 0, 0], "still_changing_in_the_last_cycle": "50, 200 and 275 to 300 °C", "earlier_cycles_that_did_grow_where_the_last_doesn't,_if_ten_or_more": {"75 °C": 12, "300 °C": 13, "325 °C": 15, "350 °C": 12}, "where_the_layer_swings_from_cycle_to_cycle_so_that_the_last_ones'_mean_is_given": "500 and 575 to 625 °C", "C left in broken ligands by its first dose": [3.5, 14, 14, 16, 18, 19, 23], "at_400_°C_where_the_cycles_give_no_growth": {"left_on_each_nm2": {"Si*": 9.1, "O*": 7.5, "cyclo[CCCHCHCH]*": 2.0, "cyclo[CH(Si)CHCHCHCH]*": 0.82}, "most_limiting_step": "NiCp(NO)* → Ni(Cp)* + NO*, in the dose and purge of NiCp(NO). Its barrier on the bare face is 0.27 eV. Made ten times faster both ways, it raises the growth a few cycles later from 5.3e-06 to 4.3e-05, the most of 35 tried that pile up no residue. Over the last 20 of 200 more cycles the mean growth is 5.3e-05 with that haste, and 3.2e-05 without."}}, "r²SCAN+rVV10": {"outcomes": {"50 to 175 °C": "no growth of NiSi, with solid Si3N4 favoured", "200 to 425 °C": "no growth of NiSi, with solid C favoured", "450 to 525 °C": "no growth of NiSi, with solid SiO2 favoured", "550 to 575 °C": "no growth of NiSi, with solid C favoured", "600 to 650 °C": "self-limited growth, off the film's composition, with solid C favoured"}, "°C": [100, 150, 200, 250, 300, 350, 400], "Ni in a cycle": [0, 0, 0, 0.008, 0.011, 0.021, 0], "Si in a cycle": [0, 0, 0, 0, 0.0063, 0.031, 0.057], "Ni from the precursor alone, with no sink for its carbon": [0, 0, 0, 0, 0.015, 0, 0], "Ni from the precursor alone, if its residues can form solids, and its carbon graphite, with no barrier": [0, 0, 0, 0, 0.015, 0, 0], "still_changing_in_the_last_cycle": "75, 200, 275 to 300, 350 to 425 and 525 °C", "C left in broken ligands by its first dose": [1.2, 14, 14, 16, 18, 19, 20], "at_400_°C_where_the_cycles_give_no_growth": {"left_on_each_nm2": {"O*": 8.6, "cyclo[CH(Si)CHCHCHCH]*": 2.8, "cyclo[CCCHCHCH]*": 1.7, "Ni*": 0.053}, "most_limiting_step": "None was confirmed. Making SiH3Cl* → SiH2Cl* + H* ten times faster both ways raises the growth a few cycles later from 0.0024 to 0.026, the most of 1 tried that pile up no residue, but that gain fades. Over the last 20 of 200 more cycles the mean growth is 1.4e-05 with that haste, and 1.3e-05 without. No other step was followed so long."}}, "optB88-vdW": {"outcomes": {"50 to 250 °C": "no growth of NiSi, with solid Si3N4 favoured", "275 to 325 °C": "no growth of NiSi, with solid C favoured", "350 to 475 °C": "no growth of NiSi, with solid SiO2 favoured", "500 °C": "self-limited growth, off the film's composition, with solid SiO2 favoured", "525 to 575 °C": "no growth of NiSi, with solid C favoured", "600 to 650 °C": "self-limited growth, off the film's composition, with solid C favoured"}, "°C": [100, 150, 200, 250, 300, 350, 400], "Ni in a cycle": [0, 0, 0.01, 0.043, 0, 0, 0], "Si in a cycle": [0, 0, 0.0066, 0.026, 0.03, 0, 0], "Ni from the precursor alone, with no sink for its carbon": [0, 0, 0, 0.015, 0, 0, 0], "Ni from the precursor alone, if its residues can form solids, and its carbon graphite, with no barrier": [0, 0, 0, 0.015, 0, 0, 0], "still_changing_in_the_last_cycle": "50, 200, 250 to 300 and 500 °C", "earlier_cycles_that_did_grow_where_the_last_doesn't,_if_ten_or_more": {"75 °C": 12, "300 °C": 22, "325 °C": 21, "350 °C": 11}, "where_the_layer_swings_from_cycle_to_cycle_so_that_the_last_ones'_mean_is_given": "600 to 650 °C", "C left in broken ligands by its first dose": [7.1, 14, 14, 16, 18, 20, 22], "at_400_°C_where_the_cycles_give_no_growth": {"left_on_each_nm2": {"Si*": 9.8, "O*": 8.1, "cyclo[CCCHCHCH]*": 1.9, "cyclo[CH(Si)CHCHCHCH]*": 0.69}, "most_limiting_step": "The face is still slowly filling with O, of which the doses remove less than they bring."}}, "RPBE": {"outcomes": {"50 to 275 °C": "no growth of NiSi, with solid Si3N4 favoured", "300 °C": "no growth of NiSi, with solid C favoured", "325 °C": "no growth of NiSi, with solid SiO2 favoured", "350 to 375 °C": "no growth of NiSi, with solid C favoured", "400 to 550 °C": "no growth of NiSi, with solid SiO2 favoured", "575 °C": "self-limited growth, off the film's composition, with solid C favoured", "600 °C": "no growth of NiSi, with solid C favoured", "625 to 650 °C": "self-limited growth, off the film's composition, with solid C favoured"}, "°C": [100, 150, 200, 250, 300, 350, 400], "Ni in a cycle": [0, 0, 0, 0, 0.0052, 0, 0], "Si in a cycle": [0, 0, 0, 0, 0, 0.0053, 0.013], "Ni from the precursor alone, with no sink for its carbon": [0, 0.011, 0, 0.011, 0.0073, 0.0072, 0], "Ni from the precursor alone, if its residues can form solids, and its carbon graphite, with no barrier": [0, 0.011, 0, 0.011, 0.0073, 0.0072, 0], "still_changing_in_the_last_cycle": "125, 500 to 525 and 575 to 600 °C", "C left in broken ligands by its first dose": [0.011, 0.55, 8.1, 14, 14, 15, 14], "at_400_°C_where_the_cycles_give_no_growth": {"left_on_each_nm2": {"O*": 5.8, "Ni*": 2.6, "Si*": 2.6, "cyclo[CCCHCHCH]*": 1.1}, "most_limiting_step": "The face is still slowly filling with O, of which the doses remove less than they bring."}}, "rev-vdW-DF2, if every adsorbate crowds every other": {"50 to 250 °C": "no growth of NiSi, with solid Si3N4 favoured", "275 to 500 °C": "no growth of NiSi, with solid C favoured", "525 °C": "self-limited growth, off the film's composition, with solid C favoured", "550 °C": "unlimited growth, off the film's composition, with solid C favoured; the precursor by itself deposits more if its residues can form Ni3C (which is unstable to its elements at 300 °C, and so stands for an impure film)", "575 °C": "self-limited growth, off the film's composition, with solid C favoured; a dose converts or removes nearly all of the main solid within reach, so the amounts may depend on that assumed depth", "600 to 625 °C": "self-limited growth, with solid SiO2 favoured; a dose converts or removes nearly all of the main solid within reach, so the amounts may depend on that assumed depth", "650 °C": "self-limited growth; a dose converts or removes nearly all of the main solid within reach, so the amounts may depend on that assumed depth"}, "rev-vdW-DF2, if a metal atom can join or leave the film with one halogen, as at a kink": {"50 to 275 °C": "no growth of NiSi, with solid Si3N4 favoured", "300 °C": "no growth of NiSi, with solid SiO2 favoured", "325 °C": "no growth of NiSi, with solid C favoured", "350 to 500 °C": "no growth of NiSi, with solid SiO2 favoured", "525 to 575 °C": "no growth of NiSi, with solid C favoured", "600 to 650 °C": "self-limited growth, off the film's composition, with solid C favoured"}}, "one_simulated_cycle": {"about": "The mean of the last 36 of the 100 cycles, which swing, of rev-vdW-DF2's simulation at 600 °C, on each nm². Only the largest amounts are given.", "doses": [{"dose": "NiCp(NO)", "gases_given_off_less_taken_up": {"NiCp(NO)(g)": -0.26, "CO(g)": 0.26, "HCN(g)": 0.16, "C2H2(g)": 0.15, "H2(g)": 0.073, "N2(g)": 0.047, "CpH(g)": 0.0075}, "left_after_its_purge": {"Si*": 12, "cyclo[CCCHCHCH]*": 3.8, "C2*": 0.18, "cyclo[CH(Si)CHCHCHCH]*": 0.12}, "change_in_solids": {"NiSi2(s)": 0.24}}, {"dose": "SiH3Cl", "gases_given_off_less_taken_up": {"H2(g)": 1.6, "SiH3Cl(g)": -1.0, "SiCl2(g)": 0.51, "C2H2(g)": 0.14, "CpH(g)": 0.051, "HCl(g)": 0.0082}, "left_after_its_purge": {"Si*": 13, "cyclo[CCCHCHCH]*": 3.8, "C2*": 0.25}, "change_in_solids": {}}]}, "simulated_window_up_to_400_°C": {"rev-vdW-DF2": "none", "r²SCAN+rVV10": "none", "optB88-vdW": "none", "RPBE": "none", "agreement": "No functional has one.", "rev-vdW-DF2, if every adsorbate crowds every other": "none", "rev-vdW-DF2, if a metal atom can join or leave the film with one halogen, as at a kink": "none"}}